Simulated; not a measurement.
{"formula": "TiFeCo4", "space_group": "F-43m", "property": "magnetic moments under pressure", "method": {"name": "r²SCAN, from cells of slightly less and more volume with the shape and atoms relaxed, at 0 K", "program": "dft", "known_error": "In our tests of r²SCAN on three strongly magnetic metals, the net moment's fall with pressure was within 12% of the measured one in two of them, but three times too small in YFe₂, and in 29 crystals whose d ln m/d ln V was 1 or more, another meta-GGA found no magnetic order in half, and typically differed by a factor of two in the rest."}, "notes": ["The remaining notes are on the crystal's structure and ground state.", "r²SCAN puts the magnetic metals Cr, Fe and Co too low in energy beside many of their compounds, so one that has been made can seem unstable, most of all where that element is among its competing phases.", "r²SCAN can give a metal moments that are too large, or that the real one lacks, and can choose the wrong order."], "values": {"log_moment_slope_with_log_volume": 0.78, "hydrostatic_bulk_modulus_GPa": 187}, "structure": {"cell": {"a": 6.601}, "sites": [["Ti", "4a", 0, 0, 0], ["Fe", "4c", 0.25, 0.25, 0.25], ["Co", "16e", 0.6247, 0.6247, 0.6247]], "relaxed_in": "r²SCAN", "starting_structure": "a calculated one from the Alexandria database"}, "ground_state": {"method": "r²SCAN", "program": "dft", "energy_above_hull_meV_per_atom": 75, "magnetic_order": "ferrimagnetic"}, "notes_on_the_results": {"notes": ["With 2% less and more volume (steps of 0.02 in ln V), and the shape and atoms relaxed, in the same magnetic order, the pressure changes by +3.90 and −3.56 GPa, which is a bulk modulus of 187 GPa.", "The integral of the spin density's size, which is 1.99 μB per atom, changes by −1.55% when squeezed and by +1.56% when stretched, so d ln m/d ln V is 0.78. The net moment changes by −0.082 and +0.080 μB per formula unit."]}, "run_times": {"this_property": ["r²SCAN relaxation in a fixed cell, 3 runs (6 atoms, 11×11×11 k-mesh, spin-polarised): from 8 s to 18 s (both of those: 3 steps) on 16 vCPUs, summing to 37 s."]}}